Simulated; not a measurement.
{"formula": "HfTiI6", "space_group": "C2/m", "property": "electric field gradients and quadrupole couplings", "method": {"name": "r²SCAN+U+rVV10 (U = 1.4 eV on Ti)", "program": "dft", "known_error": "In our tests on 74 crystals, none a known magnet or with a U, 83 quadrupole couplings lay typically 10% from the measured ones, but small ones can be far off, and in four salts with nearly degenerate d orbitals Fe's Mössbauer splittings were mostly 1.6 to 3 times too large."}, "notes": ["The gradients are for atoms at rest. Vzz is the tensor's principal value of largest size. A coupling is the size of eQVzz/h, for the isotope's tabulated quadrupole moment Q (Stone, IAEA, INDC(NDS)-0833, 2021). A site's number counts its element's sites in the structure's order.", "Spin–orbit coupling is left out, which can move the gradients at and beside Hf and I. In our tests it moved some heavy elements' by next to nothing, and Bi's in Bi₂Se₃ by over half.", "The gradients are those of the magnetic state, whose order, uneven filling of the orbitals or slight distortion can give a site a gradient or an asymmetry that the structure's symmetry forbids. Where it makes a site's atoms differ, the largest is given. An NQR line leaves out the hyperfine field of that order, which would split it.", "The remaining notes are on the crystal's structure and ground state.", "In our tests on five chlorides and bromides, the gap in r²SCAN with a U was up to 1.5 eV too narrow.", "r²SCAN+U+rVV10 can choose the wrong magnetic order, or give one to a crystal that really has none.", "With a U, an order of the d orbitals can distort a crystal far more than it really does."], "caution": "The crystal's structure or ground state is in some doubt; see the notes after the results.", "structure": {"cell": {"a": 7.21, "b": 12.49, "c": 6.774, "beta": 90.23}, "sites": [["Hf", "2a", 0, 0, 0], ["Ti", "2c", 0, 0, 0.5], ["I", "4i", 0.3216, 0, 0.2439], ["I", "8j", 0.1589, 0.161, 0.7541]], "relaxed_in": "r²SCAN+U+rVV10 (U = 1.4 eV on Ti)", "starting_structure": "a calculated one from the Open Quantum Materials Database"}, "values": {"sites": {"Hf": {"Vzz_1e21_V_per_m2": -5.58, "asymmetry": 0.12, "isotope": "177Hf", "quadrupole_coupling_size_MHz": 455, "highest_NQR_line_MHz": 97.4}, "Ti": {"Vzz_1e21_V_per_m2": 5.1, "asymmetry": 0.69, "isotope": "49Ti", "quadrupole_coupling_size_MHz": 30.5, "highest_NQR_line_MHz": 6.2}, "I1": {"Vzz_1e21_V_per_m2": -25.6, "asymmetry": 0.59, "Vzz_axis": "along b", "isotope": "127I", "quadrupole_coupling_size_MHz": 426, "highest_NQR_line_MHz": 121}, "I2": {"Vzz_1e21_V_per_m2": -23.8, "asymmetry": 0.66, "Vzz_axis": "at 89° to its shortest bond (to Hf)", "isotope": "127I", "quadrupole_coupling_size_MHz": 396, "highest_NQR_line_MHz": 111}}}, "ground_state": {"method": "r²SCAN+U+rVV10", "program": "dft", "energy_above_hull_meV_per_atom": 0, "magnetic_order": "antiferromagnetic"}, "notes_on_the_results": {"notes": ["By Löwdin's projections, I1's p orbital along the axis of Vzz holds 1.87 electrons, and the two across it 1.71 each on average; I2's p orbital along the axis of Vzz holds 1.86 electrons, and the two across it 1.71 each on average. These counts move charge from anions to cations, so they compare only between sites with like neighbours, and to about 0.03 electron. In our tests an imbalance of under 0.2 electron followed the gradient poorly.", "The remaining notes are on the crystal's structure and ground state.", "The crystal's structure is within 0.1 Å of space group P-31m.", "The crystal's relaxation began in space group P-31m with 8 atoms in the primitive cell, and didn't keep that symmetry.", "The electrons with a U may settle in several states, and this is the lowest that a search found in this cell."]}, "run_times": {"this_property": ["r²SCAN+U+rVV10 single point with electric field gradients (16 atoms, 60 k-points, spin-polarised): 36 s on 16 vCPUs (AMD EPYC).", "r²SCAN+U+rVV10 single point (16 atoms, 60 k-points, spin-polarised): 27 s on 16 vCPUs (AMD EPYC).", "Together these used 17 vCPU-minutes."]}}